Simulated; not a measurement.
{"formula": "HfTiAu6", "space_group": "Pmm2", "property": "Mössbauer parameters", "of": {"nucleus": "197Au"}, "method": {"name": "r²SCAN", "program": "dft", "known_error": "Those of linear gold(I) were 11 to 38% too small, and those of square-planar gold(III) up to 1.9 mm/s off, most of all where the measured one is near zero. These runs use the DFT code's usual PAW data, as the ground state did."}, "notes": ["The hyperfine field rests on the calculated magnetic order, leaves out its orbital and dipolar parts, which can be as large, and isn't given as a value. It has hardly been tested at this nucleus, and may be several times off.", "Spin–orbit coupling is left out, which can move the gradients at and beside Hf and Au. In our tests it moved some heavy elements' by next to nothing, and Bi's in Bi₂Se₃ by over half.", "The gradients are those of the magnetic state, whose order, uneven filling of the orbitals or slight distortion can give a site a gradient or an asymmetry that the structure's symmetry forbids.", "The line was fitted to shifts from −1.47 to +2.45 mm/s, so one outside that range may be further off."], "caution": "The crystal's structure or ground state is in some doubt; see the notes after the results.", "values": {"sites": {"Au1": {"isomer_shift_mm_per_s": null, "quadrupole_splitting_mm_per_s": 0.6, "Vzz_1e21_V_per_m2": 5.51, "asymmetry": 0.41, "Vzz_axis": "along a", "contact_hyperfine_field_T": null}, "Au2": {"isomer_shift_mm_per_s": null, "quadrupole_splitting_mm_per_s": 1.28, "Vzz_1e21_V_per_m2": 11.1, "asymmetry": 0.74, "Vzz_axis": "along a", "contact_hyperfine_field_T": null}, "Au3": {"isomer_shift_mm_per_s": null, "quadrupole_splitting_mm_per_s": 0.64, "Vzz_1e21_V_per_m2": 6.07, "asymmetry": 0.09, "Vzz_axis": "at 79° to its shortest bond (to Au)", "contact_hyperfine_field_T": null}, "Au4": {"isomer_shift_mm_per_s": null, "quadrupole_splitting_mm_per_s": 0.47, "Vzz_1e21_V_per_m2": 4.47, "asymmetry": 0.05, "Vzz_axis": "towards a neighbouring Au", "contact_hyperfine_field_T": null}}}, "structure": {"cell": {"a": 4.773, "b": 5.991, "c": 4.884}, "sites": [["Hf", "1a", 0, 0, 0], ["Ti", "1d", 0.5, 0.5, 0.3224], ["Au", "1b", 0, 0.5, 0.0117], ["Au", "1c", 0.5, 0, 0.3212], ["Au", "2g", 0, 0.2553, 0.4982], ["Au", "2h", 0.5, 0.2549, 0.828]], "relaxed_in": "r²SCAN", "starting_structure": "a calculated one from the Open Quantum Materials Database"}, "ground_state": {"method": "r²SCAN", "program": "dft", "energy_above_hull_meV_per_atom": 26, "magnetic_order": "ferromagnetic", "kind_of_order_is_decided_in_this_method": false}, "notes_on_the_results": {"notes": ["The parameters are for atoms at rest. Velocities are for the γ ray of 77.3 keV. The splitting has the sign of eQVzz, for the ground level's tabulated quadrupole moment Q of +547 mb (Stone, IAEA, INDC(NDS)-0833, 2021). A site's number counts its element's sites in the structure's order.", "At Au1 the isomer shift comes out as +2.42 mm/s.", "At Au1 the calculation gives a contact hyperfine field of −7.0 T, counted as positive along the crystal's net spin moment.", "At Au2 the isomer shift comes out as +2.28 mm/s.", "At Au2 the calculation gives a contact hyperfine field of −21.5 T, counted as positive along the crystal's net spin moment.", "At Au3 the isomer shift comes out as +2.89 mm/s.", "At Au3 the calculation gives a contact hyperfine field of −11.0 T, counted as positive along the crystal's net spin moment.", "At Au4 the isomer shift comes out as +2.79 mm/s.", "At Au4 the calculation gives a contact hyperfine field of −10.8 T, counted as positive along the crystal's net spin moment.", "By Löwdin's projections in the DFT code, Au1's d orbitals hold 9.63 electrons, and dxy + dx²−y² − (dxz + dyz)/2 − dz² is 0.00, with z along the axis of Vzz; Au2's d orbitals hold 9.62 electrons, and dxy + dx²−y² − (dxz + dyz)/2 − dz² is +0.03, with z along the axis of Vzz; Au3's d orbitals hold 9.62 electrons, and dxy + dx²−y² − (dxz + dyz)/2 − dz² is −0.02, with z along the axis of Vzz. These counts move charge from anions to cations, so they compare only between sites with like neighbours, and to about 0.03 electron. A positive imbalance makes Vzz more positive, but uneven p orbitals, which aren't counted, often outweigh it.", "The isomer shift is against a source in Pt, from the density at the nucleus by a straight line that is fitted to the measured shifts of 12 sites. It misses those by nearly a fifth of their range, so the shift isn't given as a value.", "The remaining notes are on the crystal's structure and ground state.", "The magnetic order is undecided, since the lowest states are too close to rank with confidence. DFT often gives a metal weak moments that the real one lacks, so this one's may not be real."]}, "run_times": {"this_property": ["r²SCAN single point with electric field gradients (8 atoms, 2,860 k-points, spin-polarised): 2.0 min on 16 vCPUs (Intel Xeon).", "r²SCAN single point with electric field gradients on a coarser k-mesh as a check (8 atoms, 1,386 k-points, spin-polarised): 2.7 min on 16 vCPUs (Intel Xeon).", "r²SCAN single point (8 atoms, 640 k-points, spin-polarised): 92 s on 16 vCPUs (AMD EPYC).", "Together these used 1.7 vCPU-hours."]}}